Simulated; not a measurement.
{"formula": "YMg2CBi", "space_group": "P4/mmm", "property": "orbital make-up of the electronic states", "method": {"name": "r²SCAN, with Löwdin's projections of the states", "program": "our DFT code", "known_error": "In our tests on 61 crystals, our DFT code and VASP agreed within 0.05 eV on a centre and 1 point on a share nine times in ten, but another choice of orbitals often changes a share by 10 to 60% of itself, and typically moves a centre by 0.1 eV, or by 0.3 for an early metal's d and 0.7 for a metal's p."}, "notes": ["Our DFT code projects the states on free atoms' orbitals, made orthogonal by Löwdin's method, and our own script averages over energy, so counts and shares are approximate.", "A shell's centre is the mean energy of the middle 80% of its filled states, over all its element's atoms, and its marks are the means around their 10% and 90% points. Its count includes its share of the bonds, so a formally empty shell has one too.", "Energies are from the Fermi level, and states are counted down to −17 eV. A shell may have gaps between its marks, so its centre is a mean and needn't be a level. Weight in a distant band can pull a mark far out, and the centre too.", "Densities of states are of both spins, and are converged to about 5%, except beside narrow peaks and in dips. Those at the Fermi level are averaged over about 0.1 eV, so beside a steep edge they take in its tail.", "The rest of the states lies in shells that aren't named, such as most elements' outer s, or in no orbital, as between the atoms. Most metals' empty p shells aren't projected on, so their neighbours' counts and shares take in part of that weight.", "The d shell of Y is wide enough to take in part of the neighbours' states, so its weight in the filled states and at the Fermi level can be too high.", "These states are calculated without spin–orbit coupling, which would split Bi 6p."], "values": {"filled_shells": {"Y 4d": {"electrons_per_atom": 2.2, "centre_eV": null, "lower_mark_eV": null, "upper_mark_eV": -1.1}, "C 2p": {"electrons_per_atom": 4.1, "centre_eV": -2.18, "lower_mark_eV": -4.3, "upper_mark_eV": -0.7}, "Bi 6s": {"electrons_per_atom": 1.7, "centre_eV": -11.32, "lower_mark_eV": -11.7, "upper_mark_eV": -9.3}, "Bi 6p": {"electrons_per_atom": 4.3, "centre_eV": -2.86, "lower_mark_eV": -4.6, "upper_mark_eV": -1.1}}, "states_at_the_fermi_level_per_eV_per_atom": 0.094, "mean_states_per_eV_per_atom_in_ranges_from_the_fermi_level": {"−1.5 to 0 eV": 0.35, "−0.3 to 0 eV": 0.1, "0 to 0.3 eV": 0.073, "0 to 1.5 eV": 0.19}, "shares_at_the_fermi_level_percent": {"C 2p": 35, "Y 4d": 30, "Bi 6p": 24, "Bi 6s": 1, "the rest": 10}, "states_at_the_fermi_level_per_eV_per_atom_of_its_element": {"Y 4d": 0.14, "C 2p": 0.17, "Bi 6s": 0.003, "Bi 6p": 0.11}}, "structure": {"cell": {"a": 4.497, "c": 4.989}, "sites": [["Y", "1a", 0, 0, 0], ["Mg", "2e", 0, 0.5, 0.5], ["C", "1b", 0, 0, 0.5], ["Bi", "1c", 0.5, 0.5, 0]], "relaxed_in": "r²SCAN", "starting_structure": "a calculated one from the Alexandria database"}, "ground_state": {"method": "r²SCAN", "program": "our DFT code", "energy_above_hull_meV_per_atom": 30, "magnetic_order": "none"}, "notes_on_the_results": {"notes": ["Part of Y 4d lies far down, among the s bands, which pull its lower mark down to −9.2 eV, and can pull its centre too, which comes out at −3.20 eV, so neither is given as a value.", "Within 1.5 eV of the Fermi level the density of states, per eV and atom and averaged over about 0.1 eV, is highest (0.54) at −0.90 eV. Within 1.5 eV of the Fermi level it is lowest (0.071) at +0.15 eV."]}, "run_times": {"this_property": ["Our DFT code, r²SCAN single point with density of states (5 atoms, 448 k-points, 2,925-point k-mesh for the density of states): 29 s on 4 vCPUs (Intel Xeon)."]}}